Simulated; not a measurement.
{"formula": "SrPt(BO3)2", "space_group": "R-3", "property": "shifts of the vibrations at Γ with pressure", "method": {"name": "harmonic modes at Γ, from force constants by perturbation theory in r²SCAN, in cells with 2% less and more volume, with the shape and atoms relaxed", "program": "The DFT code, with our own scripts for the modes and their slopes", "known_error": "In our tests on 14 insulators without moments, half of 62 measured slopes, all under 10 cm⁻¹ per GPa, were met within 0.4, and nine in ten within 1.1."}, "notes": ["A Grüneisen parameter is −d ln ν/d ln V, and a slope is that times the frequency over the bulk modulus, both at zero pressure and 0 K.", "In our tests, two codes' Grüneisen parameters differed by up to 0.15 for lines above 170 cm⁻¹, and mostly by up to 0.4 for those from 90 to 150, and none under 90 was compared. For a line near 90 cm⁻¹ that pressure softens fast, they were −5.9 and −4.4.", "Polar modes are taken at their transverse frequencies.", "The values leave out spin–orbit coupling.", "The remaining notes are on the crystal's structure and ground state.", "In our tests on compounds of Rh, Ir, Pd, Pt or Au with oxygen or a halogen, the gap in r²SCAN was typically 30 to 50% narrower than HSE06's, which may itself be too wide."], "values": {"highest_mode_slope_cm-1_per_GPa": 5.9, "highest_mode_gruneisen_parameter": 0.56, "least_gruneisen_parameter_of_modes_from_50_cm-1": 0.03, "modes": [{"frequency_cm-1": 121, "symmetry": "Eu", "allowed_in": "infrared", "gruneisen_parameter": 1.7, "slope_cm-1_per_GPa": 1.7, "kinetic_energy_and_motion": "Sr 72%"}, {"frequency_cm-1": 171, "symmetry": "Au", "allowed_in": "infrared", "gruneisen_parameter": 1.95, "slope_cm-1_per_GPa": 2.8, "kinetic_energy_and_motion": "Sr 72%, O 17%"}, {"frequency_cm-1": 207, "symmetry": "Eg", "allowed_in": "Raman", "gruneisen_parameter": 0.42, "slope_cm-1_per_GPa": 0.7, "kinetic_energy_and_motion": "O 92%; shifts BO₃ groups"}, {"frequency_cm-1": 245, "symmetry": "Ag", "allowed_in": "Raman", "gruneisen_parameter": 0.09, "slope_cm-1_per_GPa": 0.2, "kinetic_energy_and_motion": "O 90%"}, {"frequency_cm-1": 246, "symmetry": "Eu", "allowed_in": "infrared", "gruneisen_parameter": 0.15, "slope_cm-1_per_GPa": 0.3, "kinetic_energy_and_motion": "O 82%; turns BO₃ groups"}, {"frequency_cm-1": 270, "symmetry": "Au", "allowed_in": "infrared", "gruneisen_parameter": 0.03, "slope_cm-1_per_GPa": 0.1, "kinetic_energy_and_motion": "O 69%, Pt 25%"}, {"frequency_cm-1": 415, "symmetry": "Eg", "allowed_in": "Raman", "gruneisen_parameter": 0.98, "slope_cm-1_per_GPa": 3.4, "kinetic_energy_and_motion": "O 88%"}, {"frequency_cm-1": 433, "symmetry": "Eu", "allowed_in": "infrared", "gruneisen_parameter": 1.01, "slope_cm-1_per_GPa": 3.6, "kinetic_energy_and_motion": "O 62%, Pt 24%"}, {"frequency_cm-1": 439, "symmetry": "Au", "allowed_in": "infrared", "gruneisen_parameter": 1.14, "slope_cm-1_per_GPa": 4.1, "kinetic_energy_and_motion": "O 54%, B 30%, Pt 15%"}, {"frequency_cm-1": 450, "symmetry": "Ag", "allowed_in": "Raman", "gruneisen_parameter": 1.24, "slope_cm-1_per_GPa": 4.6, "kinetic_energy_and_motion": "O 73%, B 27%"}, {"frequency_cm-1": 659, "symmetry": "Eg", "allowed_in": "Raman", "gruneisen_parameter": 0.76, "slope_cm-1_per_GPa": 4.1, "kinetic_energy_and_motion": "O 91%; bends BO₃ groups"}, {"frequency_cm-1": 664, "symmetry": "Eu", "allowed_in": "infrared", "gruneisen_parameter": 0.67, "slope_cm-1_per_GPa": 3.6, "kinetic_energy_and_motion": "O 92%; bends BO₃ groups"}, {"frequency_cm-1": 745, "symmetry": "Ag", "allowed_in": "Raman", "gruneisen_parameter": 0.05, "slope_cm-1_per_GPa": 0.3, "kinetic_energy_and_motion": "B 63%, O 37%; bends BO₃ groups"}, {"frequency_cm-1": 747, "symmetry": "Au", "allowed_in": "infrared", "gruneisen_parameter": 0.05, "slope_cm-1_per_GPa": 0.3, "kinetic_energy_and_motion": "B 61%, O 37%; bends BO₃ groups"}, {"frequency_cm-1": 950, "symmetry": "Ag", "allowed_in": "Raman", "gruneisen_parameter": 0.51, "slope_cm-1_per_GPa": 4.0, "kinetic_energy_and_motion": "O 99%; stretches B–O symmetrically"}, {"frequency_cm-1": 958, "symmetry": "Au", "allowed_in": "infrared", "gruneisen_parameter": 0.49, "slope_cm-1_per_GPa": 3.9, "kinetic_energy_and_motion": "O 99%; stretches B–O symmetrically"}, {"frequency_cm-1": 1206, "symmetry": "Eu", "allowed_in": "infrared", "gruneisen_parameter": 0.58, "slope_cm-1_per_GPa": 5.8, "kinetic_energy_and_motion": "B 73%, O 27%; stretches B–O antisymmetrically"}, {"frequency_cm-1": 1276, "symmetry": "Eg", "allowed_in": "Raman", "gruneisen_parameter": 0.56, "slope_cm-1_per_GPa": 5.9, "kinetic_energy_and_motion": "B 71%, O 29%; stretches B–O antisymmetrically"}], "bulk_modulus_GPa": 121, "percent_change_of_axes_for_1_percent_of_volume": {"a": 0.18, "c": 0.65}}, "structure": {"cell": {"a": 4.86, "c": 16.907}, "sites": [["Sr", "3a", 0, 0, 0], ["Pt", "3b", 0, 0, 0.5], ["B", "6c", 0, 0, 0.23], ["O", "18f", 0.0338, 0.405, 0.9023]], "relaxed_in": "r²SCAN", "starting_structure": "a calculated one, made by putting other elements into a structure from the Materials Project or the Crystallography Open Database and relaxing it with the learned potential PET-OMat"}, "ground_state": {"method": "r²SCAN", "program": "dft", "energy_above_hull_meV_per_atom": 17, "magnetic_order": "none"}, "notes_on_the_results": {"notes": ["A separate calculation of its harmonic spectrum, by frozen waves, found no imaginary mode at its own wavevectors."]}, "run_times": {"this_property": ["r²SCAN relaxation in a fixed cell, 5 runs (10 atoms, 320 k-points): from 5 s (1 step) to 17 s (4 steps) on 16 vCPUs, summing to 43 s.", "r²SCAN DFPT Γ-point phonons with their ground state, 3 runs (10 atoms, 196 k-points): 20 to 24 s each on 16 vCPUs (Intel Xeon), summing to 67 s.", "Together these used 29 vCPU-minutes."]}}